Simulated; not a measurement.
{"formula": "Na2U(PO4)2", "space_group": "P-3", "property": "electric field gradients and quadrupole couplings", "method": {"name": "r²SCAN+U (U = 1 eV on uranium)", "program": "dft", "known_error": "In our tests on 74 crystals, none a known magnet or with a U, 83 quadrupole couplings lay typically 10% from the measured ones, but small ones can be far off, and in four salts with nearly degenerate d orbitals Fe's Mössbauer splittings were mostly 1.6 to 3 times too large."}, "notes": ["The gradients are for atoms at rest. Vzz is the tensor's principal value of largest size. A coupling is the size of eQVzz/h, for the isotope's tabulated quadrupole moment Q (Stone, IAEA, INDC(NDS)-0833, 2021). A site's number counts its element's sites in the structure's order.", "Spin–orbit coupling is left out, which can move the gradients at and beside U. In our tests it moved some heavy elements' by next to nothing, and Bi's in Bi₂Se₃ by over half.", "The gradients are those of the magnetic state, whose order, uneven filling of the orbitals or slight distortion can give a site a gradient or an asymmetry that the structure's symmetry forbids. Where it makes a site's atoms differ, the largest is given. An NQR line leaves out the hyperfine field of that order, which would split it.", "The remaining notes are on the crystal's structure and ground state.", "The ground state's moments on uranium are the spins alone, without the orbital moments that spin–orbit coupling brings. The real moments on uranium, and their order, may be quite different, or they may vanish.", "In our tests on UO₂, CeO₂ and CeF₃, the gap in r²SCAN+U was about 1 to 3 eV too narrow (against the measured gaps in Chen and Kaltsoyannis, J. Phys. Chem. C 126, 11426, 2022; Lukens et al., Chemical Science, 2023; and Itoh et al., Journal of Luminescence, 2009).", "With spin–orbit coupling a gap in r²SCAN+U is usually too narrow, so it needn't be nearer the real one than the gap without.", "r²SCAN+U can choose the wrong magnetic order, or give one to a crystal that really has none."], "caution": "The crystal's structure or ground state is in some doubt; see the notes after the results.", "structure": {"cell": {"a": 5.055, "c": 8.717}, "sites": [["Na", "2d", "1/3", "2/3", 0.3506], ["U", "1a", 0, 0, 0], ["P", "2d", "1/3", "2/3", 0.7755], ["O", "2d", "1/3", "2/3", 0.6038], ["O", "6g", 0.0488, 0.3771, 0.84]], "relaxed_in": "r²SCAN+U (U = 1 eV on uranium)", "starting_structure": "a calculated one, made by putting other elements into a structure from the Materials Project or the Crystallography Open Database and relaxing it with the learned potential PET-OMat"}, "values": {"sites": {"Na": {"Vzz_1e21_V_per_m2": -1.99, "asymmetry": 0.0, "Vzz_axis": "along c (towards a neighbouring O)", "isotope": "23Na", "quadrupole_coupling_size_MHz": 5.02, "highest_NQR_line_MHz": 2.51}, "U": {"Vzz_1e21_V_per_m2": null}, "P": {"Vzz_1e21_V_per_m2": -3.23, "asymmetry": 0.0}, "O1": {"Vzz_1e21_V_per_m2": 7.27, "asymmetry": 0.0, "isotope": "17O", "quadrupole_coupling_size_MHz": 4.5, "highest_NQR_line_MHz": 1.35}, "O2": {"Vzz_1e21_V_per_m2": 8.26, "asymmetry": 0.15, "isotope": "17O", "quadrupole_coupling_size_MHz": 5.11, "highest_NQR_line_MHz": 1.53}}}, "ground_state": {"method": "r²SCAN+U", "program": "dft", "energy_above_hull_meV_per_atom": 9, "magnetic_order": "ferromagnetic", "kind_of_order_is_decided_in_this_method": false}, "notes_on_the_results": {"notes": ["In 10²¹ V/m², Vzz comes out as −16.7 (asymmetry 0.00) at U. That isn't given as a value, since the f shell may be partly filled, and this calculation can't be relied on for which of its orbitals are filled.", "The remaining notes are on the crystal's structure and ground state.", "The magnetic order is undecided, since the lowest states are too close to rank with confidence.", "The electrons with a U may settle in several states, and this is the lowest that a search found in this cell."]}, "run_times": {"this_property": ["r²SCAN+U single point with electric field gradients (13 atoms, 288 k-points, spin-polarised): 14 s on 16 vCPUs (Intel Xeon)."]}}